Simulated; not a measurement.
{"formula": "La3IrAg", "space_group": "P-1", "property": "relaxed structure and formation energy", "method": {"name": "r²SCAN", "program": "our DFT code", "known_error": "On alloys and other crystals with few anions or none in our tests, it missed measured formation enthalpies by 0.05 eV per atom and volumes by 1.5% on average. Its competing phases and elements may have used any of our builds. Put on one zero, their energies agreed within 0.13 meV per atom in nine of ten, but about one magnetic run in fifty ended in another state."}, "notes": ["A learned potential took the relaxation's first steps, and DFT finished it. No distortion of lower symmetry was looked for, except any that an order of spins or orbitals brings, so the crystal may be unstable against one.", "The values with spin–orbit coupling rest on a further run, with no atom moved. All the others leave it out. In our tests on six compounds, our DFT code and VASP differed by 0.01 eV per atom on average in the coupling's effect on the formation energy.", "The hull is built from a list of measured and predicted phases of these elements, in the same method. Most of those were relaxed by a learned potential and then loosely by DFT, which in a few left the potential's cell as it was.", "In our tests the cohesive energies of 22 transition metals missed by 0.4 eV per atom on average, and a compound carries its elements' errors in proportion.", "The states at the Fermi level are averaged over about 0.1 eV.", "A label such as La1 counts that element's sites, in the structure's order.", "The formation energy is relative to double hcp La, fcc Ir and fcc Ag."], "structure": {"cell": {"a": 5.908, "b": 7.013, "c": 8.508, "alpha": 100.47, "beta": 102.77, "gamma": 115.05}, "sites": [["La", "2i", 0.0609, 0.2021, 0.323], ["La", "2i", 0.2984, 0.8438, 0.128], ["La", "2i", 0.3407, 0.4607, 0.7678], ["Ir", "2i", 0.2427, 0.1651, 0.9714], ["Ag", "2i", 0.364, 0.7642, 0.4892]], "relaxed_in": "r²SCAN", "before_relaxation": {"source": "a calculated one from the Alexandria database", "space_group": "P-1", "cell": {"a": 5.93, "b": 6.958, "c": 8.537, "alpha": 100.26, "beta": 102.86, "gamma": 114.73}, "sites": [["La", "2i", 0.0625, 0.2016, 0.3211], ["La", "2i", 0.2989, 0.8396, 0.1261], ["La", "2i", 0.3351, 0.4601, 0.766], ["Ir", "2i", 0.2412, 0.1679, 0.9733], ["Ag", "2i", 0.3588, 0.7609, 0.4895]]}}, "values": {"formation_energy_eV_per_atom": -0.489, "energy_above_hull_meV_per_atom": 38, "cohesive_energy_eV_per_atom": 4.85, "band_gap_eV": 0.0, "states_at_fermi_level_per_eV_per_atom": 0.88, "unenhanced_sommerfeld_coefficient_mJ_per_K2_per_mol_of_atoms": 2.08, "density_g_per_cm3": 8.04, "volume_Å3_per_atom": 29.59, "magnetic_order": "none", "formation_energy_with_spin_orbit_eV_per_atom": -0.478, "band_gap_with_spin_orbit_eV": 0.0, "states_at_fermi_level_with_spin_orbit_per_eV_per_atom": 0.89, "dimensions_of_bonding": 3, "is_polar": false, "nearest_neighbours_Å": {"La–Ir": 2.8, "Ag–Ag": 2.95}, "neighbours": {"La1": "2 Ir at 2.81 and 3.40 Å, 3 Ag (1 at 3.31, 1 at 3.32 and 1 at 3.41 Å) and 5 La at 3.54 to 3.87 Å", "La2": "3 Ir (1 at 2.91, 1 at 3.03 and 1 at 3.09 Å), 2 Ag at 3.19 and 3.37 Å and 7 La at 3.68 to 3.87 Å", "La3": "2 Ir at 2.80 and 2.89 Å (96° apart), 3 Ag (1 at 3.45, 1 at 3.62 and 1 at 3.71 Å) and 6 La at 3.54 to 3.87 Å", "Ir": "7 La at 2.80 to 3.40 Å and 1 Ir at 3.04 Å", "Ag": "1 Ag at 2.95 Å and 8 La at 3.19 to 3.71 Å"}, "lowest_mixture_of_other_formulas": [{"formula": "La5IrAg2", "space_group": "Pnma", "share_of_atoms": 0.533, "formation_energy_eV_per_atom": -0.418, "structure_is_by_analogy": true}, {"formula": "La4Ir2Ag", "space_group": "Pnma", "share_of_atoms": 0.467, "formation_energy_eV_per_atom": -0.65, "structure_is_by_analogy": true}], "energy_above_that_mixture_meV_per_atom": 38}, "notes_on_the_results": {"notes": ["Another structure of this formula, one from Alexandria in space group Pnma, lies 33 meV per atom below the crystal. That structure has a formation energy of −0.521 eV per atom and 29.6 Å³ per atom, and is listed with 20 atoms in its primitive cell. On its own mesh of k-points, that structure's gap is zero in r²SCAN.", "No lower state came from starting with parallel or opposed spins."]}, "run_times": {"relaxation_and_ground_state": ["The learned potential PET-MAD, first guess at the structure, which DFT may not use (10 atoms): 8 s on 4 vCPUs (Intel Xeon).", "Our DFT code, r²SCAN single point (10 atoms, 40 k-points, spin-polarised): 61 s on 4 vCPUs (Intel Xeon).", "Our DFT code, r²SCAN single point, 19 runs (10 atoms): from 13 s (120 k-points, light settings) to 68 s (120 k-points, spin-polarised, light settings) on 16 vCPUs, summing to 9.8 min.", "Our DFT code, r²SCAN relaxation (10 atoms, 160 k-points, 7 steps): 32 s on 16 vCPUs (Intel Xeon).", "Our DFT code, r²SCAN single point with band energies (10 atoms, 168 k-points, bands at 434 k-points): 56 s on 16 vCPUs (Intel Xeon).", "Our DFT code, r²SCAN single point with density of states (10 atoms, 75 k-points, 600-point k-mesh for the density of states): 33 s on 16 vCPUs (Intel Xeon).", "Our DFT code, r²SCAN+SOC single point with density of states (10 atoms, 75 k-points, 600-point k-mesh for the density of states): 2.6 min on 16 vCPUs (Intel Xeon).", "Together these used 3.9 vCPU-hours."]}}